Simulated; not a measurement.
{"formula": "RbBiF6", "space_group": "R-3", "property": "electric field gradients and quadrupole couplings", "method": {"name": "r²SCAN", "program": "dft", "known_error": "In our tests on 74 crystals, 83 quadrupole couplings of various elements lay typically 10% from the measured ones, and within 25% four times in five, though small ones can be far off."}, "notes": ["The gradients are for atoms at rest. Vzz is the tensor's principal value of largest size. A coupling is the size of eQVzz/h, for the isotope's tabulated quadrupole moment Q (Stone, IAEA, INDC(NDS)-0833, 2021, and for Bi arXiv:2503.19488). The gradients are calculated with harder PAW data than usual, which can change the gradients at elements other than Bi by about a tenth.", "Spin–orbit coupling is left out, which can move the gradients at and beside Bi. In our tests it moved some heavy elements' by next to nothing, and Bi's in Bi₂Se₃ by over half.", "The remaining notes are on the crystal's structure and ground state.", "The gap of a halide in r²SCAN is typically 25 to 35% too narrow, by our tests."], "structure": {"cell": {"a": 7.713, "c": 7.796}, "sites": [["Rb", "3a", 0, 0, 0], ["Bi", "3b", 0, 0, 0.5], ["F", "18f", 0.0551, 0.2301, 0.6543]], "relaxed_in": "r²SCAN", "starting_structure": "a calculated one from the Materials Project"}, "values": {"sites": {"Rb": {"Vzz_1e21_V_per_m2": 3.25, "asymmetry": 0.0, "isotope": "87Rb", "quadrupole_coupling_size_MHz": 10.5, "highest_NQR_line_MHz": 5.25}, "Bi": {"Vzz_1e21_V_per_m2": -7.19, "asymmetry": 0.0, "Vzz_axis": "along c", "isotope": "209Bi", "quadrupole_coupling_size_MHz": 73.4, "highest_NQR_line_MHz": 12.2}, "F": {"Vzz_1e21_V_per_m2": 17.4, "asymmetry": 0.07}}}, "ground_state": {"method": "r²SCAN", "program": "dft", "energy_above_hull_meV_per_atom": 0, "magnetic_order": "none"}, "notes_on_the_results": {"notes": ["By Löwdin's projections, Bi's p orbital along the axis of Vzz holds 0.47 electrons, and the two across it 0.45 each on average. These counts move charge from anions to cations, so they compare only between sites with like neighbours, and to about 0.03 electron. In our tests an imbalance of under 0.2 electron followed the gradient poorly."]}, "run_times": {"this_property": ["r²SCAN single point with electric field gradients (8 atoms, 275 k-points, 800 eV cutoff): 13 s on 4 vCPUs (AMD EPYC).", "r²SCAN single point (8 atoms, 275 k-points): 6 s on 4 vCPUs (Intel Xeon).", "Together these used 76 vCPU-seconds."]}}